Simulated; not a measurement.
{"formula": "MgIr4Al3", "space_group": "P4/mmm", "property": "plasma frequency and Fermi velocity", "method": {"name": "r²SCAN", "program": "The DFT code and BoltzTraP2 26.3.1", "known_error": "In our tests on 28 metals, its plasma frequencies missed the measured ones by 13% in the median and were mostly too high, most of all in the magnets Fe and FeSn, at 1.7 and 2.6 times the measured."}, "notes": ["BoltzTraP2 interpolated the bands from 189 irreducible k-points. The sums over the Fermi surface are at 300 K, without spin–orbit coupling. The plasma frequency is Drude's, unscreened. All electrons are taken to have one mean free path λ, which isn't calculated. Correlations that make electrons heavier are left out."], "structure": {"cell": {"a": 4.248, "c": 6.034}, "sites": [["Mg", "1a", 0, 0, 0], ["Ir", "4i", 0, 0.5, 0.2563], ["Al", "1b", 0, 0, 0.5], ["Al", "1c", 0.5, 0.5, 0], ["Al", "1d", 0.5, 0.5, 0.5]], "relaxed_in": "r²SCAN", "starting_structure": "a calculated one from the Alexandria database"}, "values": {"plasma_frequency_eV": 6.08, "rms_fermi_velocity_1e5_m_per_s": 12.1, "resistivity_times_mean_free_path_1e-16_ohm_m2": 16.4, "lowest_plasma_frequency_eV": 5.99, "highest_plasma_frequency_eV": 6.12, "resistivity_times_mean_free_path_along_best_axis_1e-16_ohm_m2": 16.0, "resistivity_times_mean_free_path_along_worst_axis_1e-16_ohm_m2": 17.1}, "ground_state": {"method": "r²SCAN", "program": "dft", "energy_above_hull_meV_per_atom": 0, "magnetic_order": "none"}, "notes_on_the_results": {"notes": ["The plasma frequency is 6.12 eV in the ab plane and 5.99 along c, with a root mean square of 6.08. On their own k-mesh, these sums have 0.13 states per eV and atom at the Fermi level.", "The resistivity times λ is 16.0 × 10⁻¹⁶ Ω m² in the ab plane and 17.1 along c, with a harmonic mean of 16.4."]}, "run_times": {"this_property": ["r²SCAN single point with band energies, 2 runs (8 atoms, 392 k-points): 11 s (bands at 75 k-points) and 11 s (bands at 189 k-points) on 4 vCPUs (AMD EPYC).", "r²SCAN single point with band energies (8 atoms, 392 k-points, bands at 320 k-points): 5 s on 16 vCPUs (AMD EPYC).", "BoltzTraP2, band interpolation and Boltzmann transport, 2 runs (8 atoms, 4 bands): 6 s (75 irreducible k-points) and 7 s (189 irreducible k-points) on 4 vCPUs (AMD EPYC).", "Together these used 3.7 vCPU-minutes."]}}